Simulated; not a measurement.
{"formula": "Sc6Ru5Ag", "space_group": "Immm", "property": "plasma frequency and Fermi velocity", "method": {"name": "r²SCAN", "program": "The DFT code and BoltzTraP2 26.3.1", "known_error": "In our tests on 28 metals, its plasma frequencies missed the measured ones by 13% in the median and were mostly too high, most of all in the magnets Fe and FeSn, at 1.7 and 2.6 times the measured."}, "notes": ["BoltzTraP2 interpolated the bands from 1178 irreducible k-points. The sums over the Fermi surface are at 300 K, without spin–orbit coupling. The plasma frequency is Drude's, unscreened. All electrons are taken to have one mean free path λ, which isn't calculated. Correlations that make electrons heavier are left out."], "values": {"plasma_frequency_eV": 5.15, "rms_fermi_velocity_1e5_m_per_s": 5.78, "resistivity_times_mean_free_path_1e-16_ohm_m2": 11.4, "lowest_plasma_frequency_eV": 5.08, "highest_plasma_frequency_eV": 5.3, "resistivity_times_mean_free_path_along_best_axis_1e-16_ohm_m2": 11.3, "resistivity_times_mean_free_path_along_worst_axis_1e-16_ohm_m2": 11.5}, "structure": {"cell": {"a": 4.56, "b": 6.484, "c": 13.59}, "sites": [["Sc", "4g", 0, 0.2352, 0], ["Sc", "8l", 0, 0.2577, 0.3282], ["Ru", "2b", 0, 0.5, 0.5], ["Ru", "4i", 0, 0, 0.1669], ["Ru", "4j", 0.5, 0, 0.3363], ["Ag", "2c", 0.5, 0.5, 0]], "relaxed_in": "r²SCAN", "starting_structure": "a calculated one from the Alexandria database"}, "ground_state": {"method": "r²SCAN", "program": "dft", "energy_above_hull_meV_per_atom": 0, "magnetic_order": "none"}, "notes_on_the_results": {"notes": ["The plasma frequency is 5.30 eV along b, 5.08 along c and 5.08 along a, with a root mean square of 5.15. On their own k-mesh, these sums have 0.51 states per eV and atom at the Fermi level.", "The resistivity times λ is 11.3 × 10⁻¹⁶ Ω m² along a, 11.4 along b and 11.5 along c, with a harmonic mean of 11.4."]}, "run_times": {"this_property": ["r²SCAN single point with band energies, 7 runs (12 atoms, 240 k-points): from 9 s (bands at 66 k-points) to 38 s (bands at 1,178 k-points) on 16 vCPUs (AMD EPYC), summing to 2.5 min.", "BoltzTraP2, band interpolation and Boltzmann transport, 4 runs (12 atoms, 8 bands): from 5 s (66 irreducible k-points) to 11 s (1,178 irreducible k-points) on 4 vCPUs (AMD EPYC), summing to 31 s.", "Together these used 42 vCPU-minutes."]}}